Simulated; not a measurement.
{"formula": "Li8CoO5F", "space_group": "P1", "property": "effective masses", "method": {"name": "r²SCAN+U without spin–orbit coupling or phonons, as the bare bands' conductivity masses, averaged over each edge's carriers at 300 K", "program": "The DFT code and BoltzTraP2 26.3.1"}, "notes": ["A carrier's mass is the harmonic mean over directions.", "The distance to the next band is the least at one k-point, among the states within 0.1 eV of the edge.", "A density-of-states mass is that of one band with both spins which would hold as many carriers.", "The moments are held in their order, which a real crystal may have lost at 300 K. Another order, even of nearly the same energy, can halve or double a heavy mass.", "Values are capped at 50 mₑ. A heavier mass is only rough, and the interpolation's noise can make it far too light.", "These masses can depend strongly on the U, and with the same U two codes differed by a quarter in one of our tests. Real carriers in such a crystal may hop as small polarons, which are left out.", "Coordinates of k are in the reciprocal axes of the conventional cell.", "The remaining notes are on the crystal's structure and ground state.", "In our tests on oxides, the gap in r²SCAN with a U missed measured ones by 0.5 eV on average, and was about as often too wide as too narrow.", "r²SCAN+U can choose the wrong magnetic order, or give one to a crystal that really has none."], "caution": "Some of these results are doubtful; see the notes after them.", "structure": {"cell": {"a": 5.482, "b": 5.512, "c": 10.735, "alpha": 89.65, "beta": 90.09, "gamma": 60.19}, "sites": [["Li", "1a", 0, 0, 0], ["Li", "1a", 0.004, 0.6732, 0.1513], ["Li", "1a", 0.27, 0.0643, 0.1529], ["Li", "1a", 0.3025, 0.3535, 0.6524], ["Li", "1a", 0.3181, 0.7073, 0.8108], ["Li", "1a", 0.3228, 0.707, 0.2946], ["Li", "1a", 0.3428, 0.3955, 0.0014], ["Li", "1a", 0.3633, 0.0185, 0.501], ["Li", "1a", 0.599, 0.7462, 0.0031], ["Li", "1a", 0.6251, 0.3608, 0.5003], ["Li", "1a", 0.647, 0.0444, 0.3107], ["Li", "1a", 0.6557, 0.0454, 0.7946], ["Li", "1a", 0.6682, 0.398, 0.1516], ["Li", "1a", 0.6904, 0.6953, 0.6511], ["Li", "1a", 0.9649, 0.0884, 0.6523], ["Li", "1a", 0.9706, 0.7618, 0.5032], ["Co", "1a", 0.9782, 0.3843, 0.8661], ["Co", "1a", 0.9855, 0.3839, 0.3661], ["O", "1a", 0.3047, 0.0509, 0.3276], ["O", "1a", 0.3135, 0.3725, 0.8275], ["O", "1a", 0.3147, 0.7121, 0.0913], ["O", "1a", 0.6536, 0.0453, 0.5913], ["O", "1a", 0.6601, 0.7036, 0.8286], ["O", "1a", 0.6644, 0.369, 0.3263], ["O", "1a", 0.983, 0.7039, 0.3286], ["O", "1a", 0.9799, 0.3813, 0.052], ["O", "1a", 0.9849, 0.3827, 0.552], ["O", "1a", 0.995, 0.0506, 0.8265], ["F", "1a", 0.321, 0.7127, 0.5857], ["F", "1a", 0.6496, 0.0436, 0.0857]], "relaxed_in": "r²SCAN+U (U = 2.3 eV on Co)", "starting_structure": "a calculated one from the Materials Project"}, "values": {"electron_mass_mₑ": "over 50", "electron_masses_by_direction_mₑ": {"at 4° from a": "over 50", "at 4° from the normal to the ac plane": "over 50", "along c": "over 50"}, "electron_density_of_states_mass_mₑ": 25, "effective_density_of_conduction_states_at_300_K_per_cm3": 3.2e+21, "conduction_bottom_at": "zone-boundary point k = (0.5, 0, 0)", "distance_to_the_next_conduction_band_of_its_spin_eV": 0.34, "distance_to_the_conduction_bottom_of_the_other_spin_eV": 0.0, "hole_mass_mₑ": 18, "hole_masses_by_direction_mₑ": {"at 3° from a": 9.7, "at 3° from the normal to the ac plane": 15, "along c": "over 50"}, "hole_density_of_states_mass_mₑ": 10, "effective_density_of_valence_states_at_300_K_per_cm3": 8.2e+20, "valence_top_at": "zone-boundary point k = (0.5, 0.5, 0.5)", "distance_to_the_next_valence_band_of_its_spin_eV": 0.08, "distance_to_the_valence_top_of_the_other_spin_eV": 0.0}, "ground_state": {"method": "r²SCAN+U", "program": "dft", "energy_above_hull_meV_per_atom": 53, "magnetic_order": "ferrimagnetic"}, "notes_on_the_results": {"notes": ["The conduction band comes within 0.02 eV of its bottom at the zone-boundary point k = (0.5, 0.5, 0.5) too.", "Electrons, whose edge lies at the zone-boundary point k = (0.5, 0, 0): 120 mₑ at 4° from a, 170 at 4° from the normal to the ac plane and 10000 along c, with a harmonic mean of 200. Their band comes within 0.02 eV of that edge at the zone-boundary point k = (0.5, 0.5, 0.5), where the gap counts as direct. Their density-of-states mass, that of one band with both spins which would hold as many carriers as all their valleys do, is 25.5 mₑ. At the edge's own wavevector, the next band of its spin lies 0.45 eV higher. Among the states within 0.1 eV of the edge, that vertical distance falls to about 0.34 eV. The other spin's edge lies at about the same level.", "Holes, whose edge lies at the zone-boundary point k = (0.5, 0.5, 0.5): 9.71 mₑ at 3° from a, 15.2 at 3° from the normal to the ac plane and 2200 along c, with a harmonic mean of 17.7. Their density-of-states mass, that of one band with both spins which would hold as many carriers as all their valleys do, is 10.2 mₑ. At the edge's own wavevector, the next band of its spin lies 0.47 eV lower. Among the states within 0.1 eV of the edge, that vertical distance falls to about 0.08 eV. The other spin's edge lies at about the same level.", "The gap of these bands, 2.03 eV, is well under HSE06's, 3.39, but HSE06 can overstate the gaps of such compounds, so either may be the nearer.", "The remaining notes are on the crystal's structure and ground state.", "Its opposed Co moments are equal, as in an antiferromagnet, and it counts as ferrimagnetic only because no symmetry relates their sites."], "on_the_method": {"known_error": "We have no test on magnets or on bands as narrow as its electrons' and holes', whose masses depend strongly on the functional and the U, and whose real carriers often hop as small polarons."}}, "run_times": {"this_property": ["r²SCAN+U single point with band energies, 4 runs (30 atoms, 168 k-points, spin-polarised): from 69 s to 2.5 min (both of those: bands at 320 k-points) on 16 vCPUs, summing to 7.7 min.", "BoltzTraP2, band interpolation and Boltzmann transport (30 atoms, 10 bands, 342 irreducible k-points): 5 s on 4 vCPUs (Intel Xeon).", "Together these used 2.0 vCPU-hours."]}}